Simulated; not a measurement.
{"formula": "SrCu(SO4)2", "space_group": "P-1", "property": "magnetic ground state among collinear orders", "method": {"name": "r²SCAN+U (U = 3 eV on Cu)", "program": "dft", "known_error": "It can choose the wrong order, or give one to a crystal that really has none, and on three antiferromagnets of divalent Cu in our tests, r²SCAN with a U made the strongest coupling 1.3 to 1.9 times the measured one. Its competing phases and elements may have used any of our builds. Put on one zero, their energies agreed within 0.13 meV per atom in nine of ten, but about one magnetic run in fifty ended in another state."}, "notes": ["The moments are spins alone, and a site's is that within a sphere whose radius is about 0.4 of its atom's shortest bond.", "A label such as O1 counts that element's sites, in the structure's order.", "In our tests on ten oxides and oxychlorides of divalent Cu, the gap in r²SCAN with a U missed measured ones by 0.4 eV on average, and was from 1.0 too narrow to 0.4 too wide.", "With a U, an order of the d orbitals can distort a crystal far more than it really does."], "caution": "Some of these results are doubtful; see the notes after them.", "values": {"magnetic_order": "antiferromagnetic", "kind_of_order_is_decided_in_this_method": true, "net_moment_μB_per_formula_unit": 0.0, "site_moments_μB": {"Cu": [0.78, -0.78], "O1": [0.03, -0.03], "O2": [0.04, -0.04]}, "list_of_orders": [{"order": "the ground state's order (spins opposed in all of the Cu–Cu pairs at 4.70 Å, none at 4.78 Å and all at 7.58 Å)", "energy_meV_per_magnetic_atom": -0.6}, {"order": "spins opposed in all of the Cu–Cu pairs at 4.70 Å, none at 4.78 Å and none at 7.58 Å", "energy_meV_per_magnetic_atom": -0.6}, {"order": "spins opposed in all of the Cu–Cu pairs at 4.70 Å, all at 4.78 Å and none at 7.58 Å", "energy_meV_per_magnetic_atom": -0.5}, {"order": "spins opposed in all of the Cu–Cu pairs at 4.70 Å, all at 4.78 Å and all at 7.58 Å", "energy_meV_per_magnetic_atom": -0.5}, {"order": "parallel spins", "energy_meV_per_magnetic_atom": 0}]}, "structure": {"cell": {"a": 4.7, "b": 4.783, "c": 7.58, "alpha": 87.65, "beta": 72.12, "gamma": 61.44}, "sites": [["Sr", "1a", 0, 0, 0], ["Cu", "1g", 0, 0.5, 0.5], ["S", "2i", 0.4883, 0.2605, 0.7395], ["O", "2i", 0.1726, 0.7522, 0.3262], ["O", "2i", 0.2359, 0.5297, 0.6696], ["O", "2i", 0.3614, 0.328, 0.9467], ["O", "2i", 0.4811, 0.047, 0.3113]], "relaxed_in": "r²SCAN+U (U = 3 eV on Cu)", "starting_structure": "a calculated one from the Alexandria database"}, "ground_state": {"method": "r²SCAN+U", "program": "dft", "energy_above_hull_meV_per_atom": 38}, "notes_on_the_results": {"notes": ["By their coarse meshes of k-points, the list's energies can be several meV off.", "The lowest orders that were compared lie within 1 meV per magnetic atom of each other, so in this method the crystal would order only below about 10 K, if at all, unless other pairs of spins couple more strongly.", "The crystal's relaxation began in space group R-3 with 12 atoms in the primitive cell, and didn't keep that symmetry.", "Spins are opposed in all of the Cu–Cu pairs at 4.70 Å and in none at 4.78 Å. The spins form alternating (101) layers, 4.0 Å apart.", "This is the lowest state found from nine collinear starts. The list's distances and energies, per Cu, are from rougher runs with fewer k-points, on the structure relaxed from parallel spins. With the full k-points, and relaxed only where that promised a gain, this state lies 0.6 meV per Cu below parallel spins. Relaxing this order promised next to no gain, so its structure is the one to which the parallel start relaxed. The list leaves out further states, from 0.0 up.", "The electrons with a U may settle in several states, and this is the lowest that a search found in this cell. The orbitals with a U have less symmetry than the starting structure, and the atoms were free to follow. A run that starts from free atoms' orbitals, with high parallel spins, ends instead in a metal. That lies 38 meV per atom above the lowest state that a search of the orbitals finds, with both on a starting guess that a learned potential had relaxed and DFT hadn't."]}}